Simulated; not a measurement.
{"formula": "Ba2SnSbSe5", "space_group": "Cmc2_1", "property": "surface energy and work function", "of": {"face": "(1 0 0)", "termination": "Ba2SnSbSe5, with Ba2SnSbSe5 at 2.32 Å beneath it as cut"}, "method": {"name": "r²SCAN+rVV10 on a slab", "program": "dft", "known_error": "In our r²SCAN tests, work functions were 0.2 eV too low on average and up to 0.7 (37 faces of 16 crystals), and five elements' mean surface energies within 21% of measurement; compounds' are untested."}, "notes": ["The surface stress is rough: in our test on one face of a metal, it went from 0.8 to 1.9 N/m with the mesh and the thickness.", "The cut breaks 10.2 Ba–Se (3.31 to 3.50 Å), 3.4 Sb–Se (2.90 to 3.11 Å) and 1.7 Sn–Se (2.61 Å) bonds per nm², for the two new faces together.", "The slab is bare and stoichiometric. A learned potential (PET-OMat) chose its cut and starting positions, from which r²SCAN+rVV10 relaxed it, with its middle held. A reconstruction may have been missed, and no other thickness was tried.", "The values leave out spin–orbit coupling."], "caution": "Some of these results are doubtful; see the notes after them.", "values": {"surface_energy_J_per_m2": 0.53, "work_function_eV": 4.56, "tensile_surface_stress_averaged_over_directions_N_per_m": 0.0, "outer_atoms_move_out_from_slab_middle_A": {"Sb": -0.47, "Ba": {"least": -0.26, "greatest": -0.15}, "Se": {"least": -0.36, "greatest": 0.5}, "Sn": 0.15}}, "structure": {"cell": {"a": 4.647, "b": 18.718, "c": 12.581}, "sites": [["Ba", "4a", 0, 0.1148, 0], ["Ba", "4a", 0, 0.126, 0.3817], ["Sn", "4a", 0, 0.4404, 0.2368], ["Sb", "4a", 0, 0.2187, 0.665], ["Se", "4a", 0, 0.0402, 0.6462], ["Se", "4a", 0, 0.2865, 0.0279], ["Se", "4a", 0, 0.3107, 0.3238], ["Se", "4a", 0, 0.3562, 0.6883], ["Se", "4a", 0, 0.4976, 0.9196]], "relaxed_in": "r²SCAN+rVV10", "starting_structure": "a calculated one from the Alexandria database", "slab": {"atoms": 90, "thickness_A": 11.6, "surface_cell": {"a": 12.58, "b": 18.72, "gamma": 90.0}}}, "ground_state": {"method": "r²SCAN+rVV10", "program": "dft", "energy_above_hull_meV_per_atom": 35, "magnetic_order": "none"}, "notes_on_the_results": {"notes": ["Relaxing moves Se atoms by up to 1.1 Å, so the values are of a face that has rearranged, and may no longer end as it was cut.", "Another cut of this face gives 0.51 J/m²."]}, "run_times": {"this_property": ["The learned potential PET-OMat, first guess at the structure, which DFT may not use (18 atoms): 8 s on 4 vCPUs (AMD EPYC).", "The learned potential PET-OMat, screening and relaxations of candidate slabs, 3 runs (at most 112 atoms): from 61 s (1 face) to 5.6 min (14 faces) on 16 vCPUs, summing to 7.8 min.", "r²SCAN+rVV10 relaxation in a fixed cell, 5 runs (cell with vacuum): from 97 s (18 atoms, 32 k-points, 7 steps) to 12 min (72 atoms, 12 k-points, 7 steps) on 16 vCPUs (Intel Xeon), summing to 32 min.", "r²SCAN+rVV10 single point, 8 runs: from 1.7 min (18 atoms, 72 k-points, cell with vacuum) to 13 min (72 atoms, 20 k-points, cell with vacuum) on 16 vCPUs (Intel Xeon), summing to 40 min.", "r²SCAN+rVV10 single point with band energies, 2 runs (72 atoms, 20 k-points, bands at 14 k-points, cell with vacuum): 4.2 to 13 min each on 16 vCPUs.", "Together these used 26 vCPU-hours.", "These runs were for 5 cuts of its faces together."]}}